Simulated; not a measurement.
{"formula": "CoGe13Si17P", "space_group": "P1", "property": "electric field gradients and quadrupole couplings", "method": {"name": "r²SCAN", "program": "dft", "known_error": "In our tests on 74 crystals, none a known magnet or with a U, 83 quadrupole couplings lay typically 10% from the measured ones, but small ones can be far off, and in four salts with nearly degenerate d orbitals Fe's Mössbauer splittings were mostly 1.6 to 3 times too large."}, "notes": ["The gradients are for atoms at rest. Vzz is the tensor's principal value of largest size. A coupling is the size of eQVzz/h, for the isotope's tabulated quadrupole moment Q (Stone, IAEA, INDC(NDS)-0833, 2021). A site's number counts its element's sites in the structure's order.", "The gradients are those of the magnetic state, whose order, uneven filling of the orbitals or slight distortion can give a site a gradient or an asymmetry that the structure's symmetry forbids. Where it makes a site's atoms differ, the largest is given. An NQR line leaves out the hyperfine field of that order, which would split it.", "The remaining notes are on the crystal's structure and ground state.", "r²SCAN puts the magnetic metals Cr, Fe and Co too low in energy beside many of their compounds, so one that has been made can seem unstable, most of all where that element is among its competing phases.", "r²SCAN can choose the wrong magnetic order, or give one to a crystal that really has none."], "caution": "Some of these results are doubtful; see the notes after them.", "structure": {"cell": {"a": 6.779, "b": 10.288, "c": 10.273, "alpha": 81.1, "beta": 70.92, "gamma": 83.66}, "sites": [["Co", "1a", 0.0101, 0.002, -0.002], ["Ge", "1a", 0.0252, 0.5104, 0.495], ["Ge", "1a", 0.0255, 0.3794, 0.8814], ["Ge", "1a", 0.0322, 0.1222, 0.6344], ["Ge", "1a", 0.1369, 0.191, 0.0283], ["Ge", "1a", 0.1468, 0.085, 0.3896], ["Ge", "1a", 0.1548, 0.334, 0.6412], ["Ge", "1a", 0.5229, 0.695, 0.4372], ["Ge", "1a", 0.5199, 0.1913, 0.9436], ["Ge", "1a", 0.5266, 0.5694, 0.8128], ["Ge", "1a", 0.5297, 0.0668, 0.3071], ["Ge", "1a", 0.6506, 0.1418, 0.7036], ["Ge", "1a", 0.6537, 0.2777, 0.3253], ["Ge", "1a", 0.6555, 0.653, 0.1951], ["Si", "1a", 0.0282, 0.7558, 0.7456], ["Si", "1a", 0.0264, 0.8825, 0.3655], ["Si", "1a", 0.0278, 0.265, 0.2506], ["Si", "1a", 0.033, 0.6401, 0.1167], ["Si", "1a", 0.1479, 0.7145, 0.5115], ["Si", "1a", 0.1513, 0.8467, 0.1266], ["Si", "1a", 0.1507, 0.5865, 0.8886], ["Si", "1a", 0.1539, 0.4668, 0.2583], ["Si", "1a", 0.1555, 0.9466, 0.7797], ["Si", "1a", 0.5229, 0.8286, 0.056], ["Si", "1a", 0.5227, 0.4495, 0.1835], ["Si", "1a", 0.5244, 0.9393, 0.6845], ["Si", "1a", 0.5283, 0.3195, 0.5635], ["Si", "1a", 0.6508, 0.5203, 0.5772], ["Si", "1a", 0.651, 0.3955, 0.9566], ["Si", "1a", 0.6587, 0.7754, 0.8248], ["Si", "1a", 0.6578, 0.8956, 0.4509], ["P", "1a", 0.6629, 0.017, 0.0728]], "relaxed_in": "r²SCAN", "starting_structure": "a calculated one from the Open Quantum Materials Database"}, "values": {"sites": {"Co": {"Vzz_1e21_V_per_m2": 4.55, "asymmetry": 0.54, "Vzz_axis": "at 84° to its shortest bond (to P)", "isotope": "59Co", "quadrupole_coupling_size_MHz": 46.2, "highest_NQR_line_MHz": 9.59}, "Ge1": {"Vzz_1e21_V_per_m2": 2.7, "asymmetry": 0.16, "isotope": "73Ge", "quadrupole_coupling_size_MHz": 12.8, "highest_NQR_line_MHz": 2.13}, "Ge2": {"Vzz_1e21_V_per_m2": -1.79, "asymmetry": 0.96, "isotope": "73Ge", "quadrupole_coupling_size_MHz": 8.48, "highest_NQR_line_MHz": 1.3}, "Ge3": {"Vzz_1e21_V_per_m2": -2.68, "asymmetry": 0.96, "isotope": "73Ge", "quadrupole_coupling_size_MHz": 12.7, "highest_NQR_line_MHz": 1.95}, "Ge4": {"Vzz_1e21_V_per_m2": -9.19, "asymmetry": 0.5, "isotope": "73Ge", "quadrupole_coupling_size_MHz": 43.6, "highest_NQR_line_MHz": 7.11}, "Ge5": {"Vzz_1e21_V_per_m2": 3.34, "asymmetry": 0.79, "isotope": "73Ge", "quadrupole_coupling_size_MHz": 15.8, "highest_NQR_line_MHz": 2.5}, "Ge6": {"Vzz_1e21_V_per_m2": -2.24, "asymmetry": 0.7, "isotope": "73Ge", "quadrupole_coupling_size_MHz": 10.6, "highest_NQR_line_MHz": 1.7}, "Ge7": {"Vzz_1e21_V_per_m2": 2.34, "asymmetry": 0.07, "isotope": "73Ge", "quadrupole_coupling_size_MHz": 11.1, "highest_NQR_line_MHz": 1.85}, "Ge8": {"Vzz_1e21_V_per_m2": 8.07, "asymmetry": 0.19, "isotope": "73Ge", "quadrupole_coupling_size_MHz": 38.3, "highest_NQR_line_MHz": 6.36}, "Ge9": {"Vzz_1e21_V_per_m2": 0.91, "asymmetry": 0.51, "isotope": "73Ge", "quadrupole_coupling_size_MHz": 4.32, "highest_NQR_line_MHz": 0.705}, "Ge10": {"Vzz_1e21_V_per_m2": 8.0, "asymmetry": 0.52, "isotope": "73Ge", "quadrupole_coupling_size_MHz": 37.9, "highest_NQR_line_MHz": 6.17}, "Ge11": {"Vzz_1e21_V_per_m2": 2.42, "asymmetry": 0.91, "isotope": "73Ge", "quadrupole_coupling_size_MHz": 11.5, "highest_NQR_line_MHz": 1.78}, "Ge12": {"Vzz_1e21_V_per_m2": 3.7, "asymmetry": 0.23, "isotope": "73Ge", "quadrupole_coupling_size_MHz": 17.5, "highest_NQR_line_MHz": 2.91}, "Ge13": {"Vzz_1e21_V_per_m2": 1.4, "asymmetry": 0.86, "isotope": "73Ge", "quadrupole_coupling_size_MHz": 6.63, "highest_NQR_line_MHz": 1.04}, "Si1": {"Vzz_1e21_V_per_m2": -0.56, "asymmetry": 0.36}, "Si2": {"Vzz_1e21_V_per_m2": -0.54, "asymmetry": 0.89}, "Si3": {"Vzz_1e21_V_per_m2": -0.88, "asymmetry": 0.66}, "Si4": {"Vzz_1e21_V_per_m2": -1.02, "asymmetry": 0.95}, "Si5": {"Vzz_1e21_V_per_m2": -0.57, "asymmetry": 0.96}, "Si6": {"Vzz_1e21_V_per_m2": -1.06, "asymmetry": 0.25}, "Si7": {"Vzz_1e21_V_per_m2": 0.94, "asymmetry": 0.97}, "Si8": {"Vzz_1e21_V_per_m2": 0.64, "asymmetry": 0.68}, "Si9": {"Vzz_1e21_V_per_m2": -2.93, "asymmetry": 0.86}, "Si10": {"Vzz_1e21_V_per_m2": 2.33, "asymmetry": 0.51}, "Si11": {"Vzz_1e21_V_per_m2": -1.07, "asymmetry": 0.92}, "Si12": {"Vzz_1e21_V_per_m2": 0.93, "asymmetry": 0.81}, "Si13": {"Vzz_1e21_V_per_m2": -0.92, "asymmetry": 0.55}, "Si14": {"Vzz_1e21_V_per_m2": -0.91, "asymmetry": 0.16}, "Si15": {"Vzz_1e21_V_per_m2": -1.19, "asymmetry": 0.5}, "Si16": {"Vzz_1e21_V_per_m2": 1.28, "asymmetry": 0.71}, "Si17": {"Vzz_1e21_V_per_m2": 0.85, "asymmetry": 0.92}, "P": {"Vzz_1e21_V_per_m2": -6.28, "asymmetry": 0.19}}}, "ground_state": {"method": "r²SCAN", "program": "dft", "energy_above_hull_meV_per_atom": 88, "magnetic_order": "antiferromagnetic"}, "notes_on_the_results": {"notes": ["By Löwdin's projections, Co's d orbitals hold 7.81 electrons, and dxy + dx²−y² − (dxz + dyz)/2 − dz² is −0.10, with z along the axis of Vzz. These counts move charge from anions to cations, so they compare only between sites with like neighbours, and to about 0.03 electron. A positive imbalance makes Vzz more positive, but uneven p orbitals, which aren't counted, often outweigh it.", "Where the asymmetry is near 1, Vzz's sign and axis say little.", "The remaining notes are on the crystal's structure and ground state.", "Calculated moments can open a gap as narrow as this crystal's in one that is really a metal, as r²SCAN's do in TaSe₂, though a real gap may also be wider."]}, "run_times": {"this_property": ["r²SCAN single point with electric field gradients (64 atoms, 36 k-points, spin-polarised): 15 min on 16 vCPUs (Intel Xeon).", "r²SCAN single point (64 atoms, 36 k-points, spin-polarised): 21 min on 16 vCPUs (Intel Xeon).", "Together these used 9.6 vCPU-hours."]}}